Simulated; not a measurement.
{"formula": "Ba2GaSbO", "space_group": "P2_1/m", "property": "band gap under pressure", "method": {"name": "r²SCAN+rVV10, from cells of slightly less and more volume with the shape and atoms relaxed, at 0 K", "program": "dft", "known_error": "In our tests of r²SCAN on nine mostly stiff crystals without moments, the gap's dE/d ln V was on average 1.0 eV from the measured one and its dE/dP 7 meV per GPa, though a soft crystal's error per GPa can be many times that."}, "notes": ["The slopes leave out spin–orbit coupling, which can change them."], "caution": "The crystal's structure or ground state is in some doubt; see the notes after the results.", "structure": {"cell": {"a": 6.807, "b": 4.539, "c": 9.98, "beta": 104.46}, "sites": [["Ba", "2e", 0.1864, 0.25, 0.4088], ["Ba", "2e", 0.7045, 0.25, 0.9135], ["Ga", "2e", 0.649, 0.25, 0.3235], ["Sb", "2e", 0.1736, 0.25, 0.7881], ["O", "2e", 0.3729, 0.25, 0.2205]], "relaxed_in": "r²SCAN+rVV10", "starting_structure": "a calculated one from the Alexandria database"}, "values": {"gap_slope_with_pressure_meV_per_GPa": -32.6, "gap_slope_with_log_volume_eV": 1.21, "least_direct_gap_slope_with_log_volume_eV": 1.28, "hydrostatic_bulk_modulus_GPa": 37.2}, "ground_state": {"method": "r²SCAN+rVV10", "program": "dft", "energy_above_hull_meV_per_atom": 60, "band_gap_eV": 0.33, "band_gap_with_spin_orbit_eV": 0.33, "magnetic_order": "none"}, "notes_on_the_results": {"notes": ["With 1% less and more volume (steps of 0.01 in ln V), and the shape and atoms relaxed, the pressure changes by +0.38 and −0.36 GPa, which is a bulk modulus of 37.2 GPa. Each 1% of volume changes a by 0.44%, b by 0.25% and c by 0.40%, and the angles too.", "The r²SCAN+rVV10 gap changes by −12 meV when squeezed and by +12 meV when stretched, so dE/d ln V is 1.21 eV and dE/dP is −32.6 meV per GPa.", "The least direct gap changes by −13 meV when squeezed and by +13 meV when stretched, so its dE/d ln V is 1.28 eV and its dE/dP is −34.3 meV per GPa.", "The remaining notes are on the crystal's structure and ground state.", "In r²SCAN+rVV10, a gap as narrow as this crystal's is often half the real one, or less."]}, "run_times": {"this_property": ["r²SCAN+rVV10 relaxation in a fixed cell, 9 runs (10 atoms, 120 k-points): from 12 s (1 step) to 48 s (5 steps) on 16 vCPUs (Intel Xeon), summing to 4.1 min.", "r²SCAN+rVV10 single point with band energies, 3 runs (10 atoms, 80 k-points, bands at 50 k-points): 13 to 17 s each on 16 vCPUs (Intel Xeon), summing to 45 s.", "Together these used 78 vCPU-minutes."]}}